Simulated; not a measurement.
{"formula": "C20H16Cl6N4O4", "space_group": "P-1", "property": "orbital make-up of the electronic states", "method": {"name": "r²SCAN+rVV10, with Löwdin's projections of the states", "program": "our DFT code", "known_error": "In our tests on 61 crystals, our DFT code and VASP agreed within 0.05 eV on a centre and 1 point on a share nine times in ten, but another choice of orbitals often changes a share by 10 to 60% of itself, and typically moves a centre by 0.1 eV, or by 0.3 for an early metal's d and 0.7 for a metal's p."}, "notes": ["Our DFT code projects the states on free atoms' orbitals, made orthogonal by Löwdin's method, and our own script averages over energy, so counts and shares are approximate.", "A shell's centre is the mean energy of the middle 80% of its filled states, over all its element's atoms, and its marks are the means around their 10% and 90% points. Its count includes its share of the bonds, so a formally empty shell has one too.", "Energies are from the valence-band top, and states are counted down to −12 eV. A shell may have gaps between its marks, so its centre is a mean and needn't be a level. Weight in a distant band can pull a mark far out, and the centre too.", "The shares of the highest filled and the lowest empty state are means over any states that are degenerate with them. Those within 0.3 eV can differ, since a flatter band nearby can outweigh that state.", "The rest of the states lies in shells that aren't named, such as most elements' outer s, or in no orbital, as between the atoms."], "caution": "Some of these results are doubtful; see the notes after them.", "structure": {"cell": {"a": 7.308, "b": 8.827, "c": 9.275, "alpha": 98.99, "beta": 95.16, "gamma": 102.04}, "sites": [["C", "2i", 0.0328, 0.017, 0.1566], ["C", "2i", 0.048, 0.872, 0.9028], ["C", "2i", 0.0807, 0.8874, 0.0715], ["C", "2i", 0.23, 0.7124, 0.4764], ["C", "2i", 0.2389, 0.4452, 0.7767], ["C", "2i", 0.2543, 0.4749, 0.0335], ["C", "2i", 0.3057, 0.3098, 0.769], ["C", "2i", 0.3222, 0.341, 0.0335], ["C", "2i", 0.3499, 0.2559, 0.8992], ["C", "2i", 0.4234, 0.115, 0.8926], ["H", "2i", 0.1331, 0.7218, 0.558], ["H", "2i", 0.1688, 0.6304, 0.9055], ["H", "2i", 0.2032, 0.4946, 0.6813], ["H", "2i", 0.2015, 0.7697, 0.3838], ["H", "2i", 0.2294, 0.5474, 0.1314], ["H", "2i", 0.3249, 0.2475, 0.6633], ["H", "2i", 0.3547, 0.3015, 0.1357], ["H", "2i", 0.4398, 0.051, 0.7856], ["O", "2i", 0.0969, 0.7605, 0.8275], ["O", "2i", 0.1435, 0.7832, 0.121], ["N", "2i", 0.2161, 0.5242, 0.9068], ["N", "2i", 0.4671, 0.0676, 0.0129], ["Cl", "2i", 0.066, 0.0354, 0.3466], ["Cl", "2i", 0.2064, 0.508, 0.4046], ["Cl", "2i", 0.4615, 0.8013, 0.5653]], "relaxed_in": "r²SCAN+rVV10", "starting_structure": "a measured one from the Crystallography Open Database"}, "values": {"filled_shells": {"C 2p": {"electrons_per_atom": 2.5, "centre_eV": -6.04, "lower_mark_eV": -9.4, "upper_mark_eV": -2.2}, "H 1s": {"electrons_per_atom": 0.6, "centre_eV": -7.21, "lower_mark_eV": -10.9, "upper_mark_eV": -3.9}, "O 2p": {"electrons_per_atom": 4.6, "centre_eV": -3.73, "lower_mark_eV": -7.3, "upper_mark_eV": -0.9}, "N 2p": {"electrons_per_atom": 3.1, "centre_eV": -5.75, "lower_mark_eV": -10.0, "upper_mark_eV": -1.3}, "Cl 3p": {"electrons_per_atom": 5.1, "centre_eV": -3.71, "lower_mark_eV": -6.8, "upper_mark_eV": -2.3}}, "shares_within_0.3_eV_of_the_valence_band_top_percent": {"C 2p": 52, "O 2p": 24, "Cl 3p": 18, "N 2p": 3, "the rest": 2}, "shares_within_0.3_eV_of_the_conduction_band_bottom_percent": {"C 2p": 69, "N 2p": 26, "O 2p": 2, "Cl 3p": 1, "the rest": 2}, "shares_of_the_highest_filled_state_percent": {"C 2p": 51, "O 2p": 25, "Cl 3p": 19, "N 2p": 3, "the rest": 2}, "shares_of_the_lowest_empty_state_percent": {"C 2p": 69, "N 2p": 28, "the rest": 2}}, "ground_state": {"method": "r²SCAN+rVV10", "program": "our DFT code", "energy_above_hull_meV_per_atom": 335, "magnetic_order": "none"}, "notes_on_the_results": {"notes": ["What a shell has below the lowest energy that is counted, as in the 2s bands of N, O and F, is left out, so its count can be short. That limit may run through a band here, so the marks and centres of H 1s may depend on it.", "The remaining notes are on the crystal's structure and ground state.", "In our tests on crystals of molecules, so narrow a gap in r²SCAN+rVV10 was typically 25 to 40% narrower than HSE06's, which may itself be too narrow."]}, "run_times": {"this_property": ["Our DFT code, r²SCAN+rVV10 single point with density of states (50 atoms, 4×4×4 k-mesh, 336-point k-mesh for the density of states): 1.9 min on 16 vCPUs (AMD EPYC)."]}}